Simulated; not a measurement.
{"reaction": "BH2Et → BH + C2H6", "what": "Reductive elimination of H–Et from ethylborane, in the gas", "ligands": {"Et": "ethyl"}, "about": "Each species is calculated as one uncharged molecule in vacuum, in its lowest form found, whatever its form in a real solid, liquid or vapour. Molecules are chosen to fill series, and some have never been made.", "series": ["Reductive elimination of H–Et from MH2Et, in the gas", "Reductive elimination of H–X from BH2X, in the gas"], "method": {"program": "The DFT code, in Gaussian basis sets, with all electrons and scalar relativity (X2C).", "structures": "Shapes, conformers and spins were searched with the learned potential OrbMol-v2. The lowest few of each spin were then relaxed in PBE0-D3(BJ), which also gave the harmonic vibrations. That used x2c-TZVPPall on C and H, and the energies' basis on other atoms.", "energies": "Single points on those structures, each with a search for lower electronic states, in x2c-TZVPPall (quadruple zeta from K on) with added diffuse functions, and with no counterpoise correction. Open shells are unrestricted, and so is a singlet where that lowers it. Each species has the spin that is lowest in ωB97M-V, which is the main method. ωB97M(2) is a double hybrid.", "CCSD(T)": "On restricted Hartree–Fock orbitals, in x2c-TZVPPall, plus MP2's change on going to x2c-QZVPPall with added diffuse functions. Hf to Hg instead have cc-pwCVTZ-PP and cc-pwCVQZ-PP, with core potentials. The valence is correlated, with any shells just under it, and the rest is frozen. It isn't extrapolated to a complete basis.", "thermal_terms": "An ideal gas at 1 bar, of rigid rotors with PBE0-D3(BJ)'s unscaled harmonic vibrations. The entropy of modes under about 100 cm⁻¹ is damped by Grimme's formula. Only one conformer counts, so entropies and free energies of floppy molecules are rough. All the methods share these terms, and the spin–orbit shift.", "charges_and_bond_orders": "Intrinsic charges and spin populations come from the DFT code's own form of intrinsic atomic orbitals, and bond orders are Wiberg–Mayer indices in similar orbitals.", "spin_orbit_coupling": "Only degenerate radicals' first-order lowering is counted, from their PBE0 orbitals, or for a free atom from the DFT code's built-in PBE atom."}, "check_against_measurements": "This reaction counts as unchecked, as the check had too few cases like it. On 16 measured enthalpies of reductive elimination (of H2, CH4, SiH4 or a halogen, mostly from groups 13 and 14), ωB97M-V is off by a mean of 11 kJ/mol (3.7%), and passes the marks that were set beforehand.", "check_of_the_search": "Of 139 random reactions that were searched again, with 2.5 times the effort and other random starts, 0 of 263 species and 2 of 32 saddles came out over 4 kJ/mol lower. The largest fall in a barrier was 41 kJ/mol (13%). The reaction enthalpies moved by a mean of 0.1 kJ/mol (0.04%). That leaves out 1 whose repeat hadn't ended.", "doubts": ["Some of these results are doubtful; see the notes after them."], "products_less_reactants": {"enthalpy_at_298_K_kJ_per_mol": {"ωB97M-V": 353.6, "PBE0-D3(BJ)": 374.1, "r²SCAN-D4": 372.9, "ωB97M(2)": 355.8, "CCSD(T)": 332.1}, "agreement": "The 5 values agree on its sign. They span 42 kJ/mol, or 12% of ωB97M-V's.", "its_parts_kJ_per_mol": {"ωB97M-V electronic energy": 360.4, "spin–orbit shift": 0.0, "PBE0-D3(BJ) zero-point energy": -11.5, "heating to 298 K": 4.7}, "PBE0-D3(BJ)_entropy_at_298_K_J_per_mol_K": 118, "ωB97M-V_Gibbs_energy_at_1_bar_kJ_per_mol": {"298 K": 318, "500 K": 294, "700 K": 271}, "D3(BJ)_dispersion's_part_of_PBE0's_value_kJ_per_mol": 4.0}, "barrier": {"path": "One step, in the reactant's spin, in which a hydrogen moves from the centre to the ligand, which leaves. No other mechanism was searched, and one may be faster.", "no_result": "In 48 tries the learned potential OrbMol-v2 found no saddle point that joins these reactants and products. That doesn't show that there is none."}, "species": [{"species": "BH2Et", "name": "ethylborane", "formula": "C2H7B", "spin": "singlet", "starts_relaxed": {"by the learned potential": 24, "by DFT, until clearly higher": 1}, "in_PBE0-D3(BJ)": {"bonds_to_the_centre": [{"ligand": "H", "count": 2, "distances_Å": {"B–H": 1.199}, "bond_order": 0.98, "relaxed_force_constant_N_per_m": 365, "ligand's_intrinsic_charge_e": 0.01}, {"ligand": "Et", "count": 1, "distances_Å": {"B–C": 1.548}, "bond_order": 1.08, "relaxed_force_constant_N_per_m": 377, "ligand's_intrinsic_charge_e": -0.1}], "angles_degrees": {"C–B–H": [120, 121], "H–B–H": [118]}, "centre's_charge_e": {"intrinsic": 0.07, "Bader": 1.93}, "dipole_moment_D": 0.71, "highest_filled_level_eV": -8.78, "orbital_gap_eV": 7.53, "zero_point_energy_kJ_per_mol": 221.7, "entropy_at_298_K_J_per_mol_K": 282, "strongest_harmonic_infrared_bands_[cm⁻¹,km/mol]": [[1334, 36], [2561, 112], [2637, 148], [3048, 42], [3118, 56]], "atoms_Å": "B 0.000 0.000 0.000; H 0.397 0.589 0.966; H -1.183 -0.094 -0.163; C 2.452 -0.670 -0.707; C 0.976 -0.562 -1.062; H 2.613 -1.421 0.070; H 3.064 -0.953 -1.566; H 2.834 0.277 -0.321; H 0.593 -1.491 -1.498; H 0.837 0.167 -1.884"}}, {"species": "BH", "name": "boron monohydride", "formula": "HB", "spin": "singlet", "spins_tried": ["singlet", "triplet"], "starts_relaxed": {"by the learned potential": 18, "by DFT, until clearly higher": 2}, "in_PBE0-D3(BJ)": {"bonds_to_the_centre": [{"ligand": "H", "count": 1, "distances_Å": {"B–H": 1.234}, "bond_order": 1.0, "relaxed_force_constant_N_per_m": 301, "ligand's_intrinsic_charge_e": 0.01}], "centre's_charge_e": {"intrinsic": -0.01, "Bader": 0.68}, "dipole_moment_D": 1.41, "highest_filled_level_eV": -6.81, "orbital_gap_eV": 4.51, "zero_point_energy_kJ_per_mol": 14.1, "entropy_at_298_K_J_per_mol_K": 172, "strongest_harmonic_infrared_bands_[cm⁻¹,km/mol]": [[2352, 261]], "atoms_Å": "B 0.000 0.000 0.000; H -0.679 0.553 0.870"}}, {"species": "C2H6", "name": "ethane", "formula": "C2H6", "smiles": "CC", "spin": "singlet"}], "notes_on_the_results": {"doubts": ["The DFT code warned of BH in r²SCAN-D4 (unstable start), so that method's value is less sure."]}, "run_times": ["search over shapes, conformers and spins, with the learned potential OrbMol-v2, 3 runs (2 to 10 atoms): 12 to 18 s each on 4 vCPUs (AMD EPYC, Intel Xeon).", "PBE0-D3(BJ) relaxations and vibrations, in the DFT code, 3 runs (2 to 10 atoms): 12 to 50 s each on 4 vCPUs (AMD EPYC).", "single points in four functionals, with PBE0's charges and bond orders, in the DFT code, 3 runs (2 to 10 atoms): 19 to 58 s each on 4 vCPUs (AMD EPYC).", "CCSD(T) in a triple-zeta basis, and MP2 in a quadruple-zeta one, in the DFT code (10 atoms): 14 s on 8 vCPUs (AMD EPYC).", "CCSD(T) in a triple-zeta basis, and MP2 in a quadruple-zeta one, in the DFT code, 2 runs (2 to 8 atoms): 8 s each on 4 vCPUs (AMD EPYC).", "search for the saddle point, with the learned potential OrbMol-v2 (10 atoms): 221 s on 4 vCPUs (AMD EPYC)."]}